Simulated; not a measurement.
{"step": "Ru(chd)(CO)* → Ru(chd)* + CO*", "abbreviations": {"chd": "1,3-cyclohexadiene, C6H8"}, "face": "RuAl(100)", "about": "Part of a network of reactions for the thermal atomic layer deposition of RuAl on itself. The slab was cut from the crystal at rev-vdW-DF2's lattice (a = 2.993 Å), and is 8.8 Å thick, with its lowest 57% of atoms held and Al outermost. In rev-vdW-DF2 it had the lowest surface energy of 8 endings of 5 low-index faces that aren't polar, each in its smallest cell, at chemical potentials midway between those of the film's equilibria with its two neighbouring solids. In rev-vdW-DF2's tests of this slab with Cl, CO and an adatom, a finer k-mesh than the energies' moved an energy of adsorption by up to 0.02 eV (0.9%), a wider cell (where the site was the same) by 0.02 eV (0.9%), and more held layers by 0.02 eV (1.2%), where the percentages are of those energies' mean size.", "method": "Plane-wave PAW DFT in our DFT code. rev-vdW-DF2 made the structures and vibrations, from starts that learned potentials proposed, and r²SCAN+rVV10, optB88-vdW and RPBE are single points on those structures. optB88-vdW is close kin to rev-vdW-DF2, so their agreement shows little, and RPBE has no dispersion, so it binds large fragments too weakly. A star marks what is adsorbed. Each fragment is alone in its cell on a clean face, where a film that grows is crowded and rough. Energies are electronic, with no zero-point energy unless they say so. The slab is Al48Ru36, with its lowest 48 atoms held, in a cell of 1.07 nm² by 27.5 Å, with a dipole correction. Its k-mesh is 2×2 shifted for structures and 3×3 for energies, which are extrapolated from a Gaussian smearing of 0.2 eV. Each energy had a search for lower electronic states. rev-vdW-DF2's also tested for a magnet, and the other methods have spin only where it found one. Wavenumbers are with the slab held still, so by the reduced mass the stretch of a bond to one of its atoms is too low, by up to about half where that atom is much the lighter. Reactants and products are each at their lowest found, and apart, from runs that aren't among those timed here. Atoms count as bonded within 1.22 times the sum of their covalent radii plus 0.1 Å, and hollows of different stacking aren't told apart.", "search": "The learned potential PET-MAD began 18 scans and 40 guesses with the bonds half made, and refined the lowest, which it also tried at 24 other places. Another learned potential climbed from 32 copies of the lowest tops. DFT tried 3 of the lowest paths, and a lower one may exist. Moves between sites and conformers are taken to be faster than the step. One calculator jumped between all these structures, which is the likely cause of any warning on its trajectory's energy.", "known_errors": ["Against 15 barriers of small molecules on Ru, Rh, Ir and NiAl, derived from measurements (three are those of functionals that match molecular beams, one of them RPBE), the mean absolute error was 0.41 eV (46% of the mean size) in rev-vdW-DF2, 0.50 (55%) in r²SCAN+rVV10, 0.35 (39%) in optB88-vdW and 0.16 (18%) in RPBE. On average rev-vdW-DF2 put the 7 from the gas 0.56 eV (77%) too low, the 5 splittings on the surface 0.29 eV (31%) too low and the 3 recombinations 0.28 eV (22%) too high. In rev-vdW-DF2, 29 differences between them of over 0.2 eV (0.87 on average) were 58% off, and 86% had the right sign. So rev-vdW-DF2 missed our pass mark (0.2 eV and 25%, with differences under 50% off and 85% right in sign). RPBE met it. Trends between faces are barely tested. No measured case had a halogen, a precursor or a large ligand, or was on Mo or a silicide.", "In all 26 whole reactions that were checked against tabulated enthalpies (of metal halides, carbonyls and RuO₄), all four methods put the way from the gaseous precursor to the film too far uphill, by a mean 1.6 to 1.9 eV a molecule (47% to 57% of the mean size). Their spread doesn't show this error, and how it's shared among the steps is unknown.", "A random 162 steps were searched again on PET-MAD alone, about three times as hard and from another seed. In rev-vdW-DF2 its top was over 0.1 eV lower (about 14% of a typical barrier) in 24, and that much higher in 11. Only 10 of the lower ones were converged saddles that lead to the products, and those were at most 0.5 eV lower.", "As a test of the program alone, VASP made r²SCAN+rVV10 single points on the same structures for 1099 steps of smaller fragments without spin. Its barriers differed from our DFT code's by a mean 0.004 eV (0.6% of their mean size), and by at most 0.03."], "outcome": "The top is a saddle that was converged on DFT's forces, with a negative curvature along its mode. DFT relaxations from its two sides gave the structures before and after it. Those could stop at 0.05 eV/Å, so either may be a shelf and no true minimum.", "top_above_the_reactants_eV": {"rev-vdW-DF2": 1.6, "r²SCAN+rVV10": 1.76, "optB88-vdW": 1.55, "RPBE": 1.73, "range": "0.21 eV, 13% of their mean size (0.21 eV without RPBE)"}, "reaction_energy_eV": {"rev-vdW-DF2": 1.18, "r²SCAN+rVV10": 1.32, "optB88-vdW": 1.08, "RPBE": 0.94, "range": "0.38 eV, 34% of their mean size (0.24 eV without RPBE)", "signs": "agree"}, "rates": {"about": "By transition-state theory, at kT/h over the highest in free energy of the top and the two sides, with no tunnelling, diffusion or count of equivalent paths. Where two fragments meet, a constant is per site, and is to be multiplied by both coverages. The adsorbate's atoms vibrate harmonically on a rigid slab, with imaginary modes and those under 50 cm⁻¹ raised to that, which understates the entropy of what is loosely bound.", "°C": [200, 300, 400], "forward": {"rev-vdW-DF2_zero_point_change_to_the_top_eV": -0.02, "rev-vdW-DF2_prefactor_over_the_top_at_300_°C_per_s": "1.7e+12", "log10_rate_constant_per_s": {"rev-vdW-DF2": [-4.6, -1.6, 0.4], "r²SCAN+rVV10": [-6.3, -3.1, -0.8], "optB88-vdW": [-4.1, -1.2, 0.8], "RPBE": [-6.0, -2.8, -0.6], "range": [2.2, 1.9, 1.6], "range_without_RPBE": [2.2, 1.9, 1.6]}}, "backward": {"rev-vdW-DF2_zero_point_change_to_the_top_eV": -0.01, "rev-vdW-DF2_prefactor_over_the_top_at_300_°C_per_s": "8.6e+10", "log10_rate_constant_per_s": {"rev-vdW-DF2": [6.7, 7.4, 7.9], "r²SCAN+rVV10": [6.4, 7.2, 7.7], "optB88-vdW": [6.1, 6.9, 7.5], "RPBE": [2.7, 4.1, 5.1], "range": [4.0, 3.3, 2.8], "range_without_RPBE": [0.6, 0.5, 0.4]}}}, "in_rev-vdW-DF2": {"apart": {"Ru(chd)(CO)*": "Ru to 4 Al and 1 Ru", "Ru(chd)*": "Ru to 4 Al and 1 Ru", "CO*": "C to 1 Al"}, "along_the_path": {"before": {"eV_against_the_top_on_the_structures_mesh": -0.92, "parting_Ru1–C16_Å": 2.1, "bonded": "Ru to 4 Al and 1 Ru; C to 1 Al; C to 3 Al and 1 Ru; O to 1 Al"}, "top": {"eV_against_the_top_on_the_structures_mesh": 0.0, "parting_Ru1–C16_Å": 3.63, "bonded": "Ru to 4 Al and 1 Ru; C to 3 Al and 1 Ru; O to 1 Al"}, "after": {"eV_against_the_top_on_the_structures_mesh": -0.05, "parting_Ru1–C16_Å": 3.99, "bonded": "Ru to 4 Al and 1 Ru; C to 2 Al and 1 Ru; O to 1 Al"}}, "at_the_top": {"bonds_to_the_slab_Å": {"Ru1–Al(s)": [2.42, 2.46, 2.63, 2.65], "Ru1–Ru(s)": [2.77], "C16–Al(s)": [2.02, 2.25, 2.27], "C16–Ru(s)": [2.06], "O17–Al(s)": [1.87]}, "own_bonds_Å": {"Ru1–C2": 2.17, "Ru1–C4": 2.17, "C2–C4": 1.43, "Ru1–C6": 2.21, "C4–C6": 1.43, "C6–C8": 1.51, "C8–C11": 1.54, "Ru1–C14": 2.24, "C2–C14": 1.43, "C11–C14": 1.51, "C16–O17": 1.35}, "bader_charge_e": -3.26, "bader_charges_e": {"Ru1": -1.12, "C2": -0.1, "C4": -0.1, "C6": -0.1, "C8": 0.05, "C11": 0.06, "C14": -0.13, "C16": -0.57, "O17": -1.28}, "work_function_eV": {"clean": 3.36, "with_it": 3.72}, "d_band_centre_of_the_bonded_atoms_when_clean_eV": -1.24, "largest_move_of_a_slab_atom_Å": 0.21, "wavenumbers_cm-1": "39 53 76 122 129 138 144 161 179 264 337 351 370 397 423 468 513 533 586 779 804 808 831 856 883 913 978 987 1000 1055 1061 1102 1129 1162 1220 1241 1299 1315 1384 1410 1414 1439 1441 2890 2903 2928 2958 2994 3057 3068 3083", "structure_Å": "Ru1 0.00 0.00 1.46; C2 -0.99 0.63 3.29; H3 -2.05 0.88 3.29; C4 -0.54 -0.72 3.43; H5 -1.25 -1.54 3.54; C6 0.86 -0.92 3.27; H7 1.23 -1.95 3.20; C8 1.84 0.06 3.88; H9 2.83 -0.10 3.42; H10 1.96 -0.18 4.95; C11 1.38 1.52 3.70; H12 2.11 2.09 3.10; H13 1.32 2.03 4.68; C14 0.03 1.60 3.03; H15 -0.33 2.62 2.82; C16 3.10 -1.79 0.83; O17 2.88 -2.84 1.64; Ru(s) 0.29 -0.14 -1.29; Al(s) -0.09 2.05 0.10; Al(s) 2.33 0.26 0.21; Al(s) -1.89 -0.61 0.09; Al(s) 0.61 -2.18 0.12; Ru(s) 2.75 -1.78 -1.20; Al(s) 3.11 -3.93 0.14; Al(s) 4.91 -1.25 0.11"}}, "doubts": ["Some of these results are doubtful; see the notes after them."], "notes_on_the_results": {"doubts": ["On a rigid slab the saddle has no imaginary mode, so its lowest one is left out of the rates."]}, "run_times": ["a search for a fragment's poses with the learned potential PET-MAD (101 atoms): 910 s on 16 vCPUs (AMD EPYC).", "a search for a step's saddles with the learned potential PET-MAD (101 atoms): 1,330 s on 16 vCPUs (AMD EPYC).", "rev-vdW-DF2 search for a saddle and its ends in our DFT code, with the learned potential PET-MAD choosing the steps, 2 runs (101 atoms): 229 to 1,258 s each on 16 vCPUs (AMD EPYC).", "rev-vdW-DF2 relaxation of a slab in our DFT code (84 atoms): 28 s on 16 vCPUs (AMD EPYC).", "rev-vdW-DF2 single point on a slab in our DFT code, with a search for lower electronic states, 3 runs (84 to 101 atoms): 16 to 275 s each on 16 vCPUs (AMD EPYC).", "r²SCAN+rVV10 single point on a slab in our DFT code, with a search for lower electronic states, 2 runs (84 to 101 atoms): 105 to 176 s each on 16 vCPUs (AMD EPYC).", "optB88-vdW single point on a slab in our DFT code, with a search for lower electronic states, 2 runs (84 to 101 atoms): 30 to 73 s each on 16 vCPUs (AMD EPYC).", "RPBE single point on a slab in our DFT code, with a search for lower electronic states, 2 runs (84 to 101 atoms): 25 to 50 s each on 16 vCPUs (AMD EPYC).", "searches for saddles and their ends with a learned potential, and not DFT (101 atoms): 13 s on one shared H100.", "rev-vdW-DF2 force constants of an adsorbate by finite differences in our DFT code, 3 runs (101 atoms): 510 to 891 s each on 16 vCPUs (AMD EPYC)."]}